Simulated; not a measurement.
{"formula": "BaAl2Sb2O7", "space_group": "R32", "property": "point defect", "of": {"defect": "N on O's site", "site": ["O", "18f", -0.0001, 0.5899, 0.0691]}, "method": {"name": "r²SCAN supercell at one k-point, searched from several starting structures in PBEsol, corrected for its size, and set against HSE06's band edges", "program": "VASP 6.6.1, with our DFT code for the band edges and the permittivity, and pydefect 0.10.1 for the correction", "known_error": "Twenty-four acceptors' levels were 0.26 eV from measured ones on average, and mostly too deep; formation energies were 0.5 eV off for Schottky and Frenkel pairs, nearly all in halides, and a like calculation of neutral oxygen vacancies was 0.8 eV off."}, "notes": ["Only the nearest neighbours are listed, so longer bonds may be left out.", "The remaining notes are on the crystal's structure and ground state.", "The gap in r²SCAN is typically 20 to 30% too narrow, by our tests."], "caution": "Some of these results are doubtful; see the notes after them.", "values": {"stable_charges": null, "transition_levels": null, "formation_energy_with_fermi_level_at_valence_band_top_eV": null, "formation_energy_with_fermi_level_in_mid_gap_eV": null}, "structure": {"cell": {"a": 5.461, "c": 24.014}, "sites": [["Ba", "3a", 0, 0, 0], ["Al", "6c", 0, 0, 0.4286], ["Sb", "6c", 0, 0, 0.2205], ["O", "3b", 0, 0, 0.5], ["O", "18f", -0.0001, 0.5899, 0.0691]], "relaxed_in": "r²SCAN", "starting_structure": "a calculated one from the Materials Project"}, "ground_state": {"method": "r²SCAN", "program": "our DFT code", "energy_above_hull_meV_per_atom": 2, "magnetic_order": "none"}, "notes_on_the_results": {"notes": ["Charges from +3 to −1 were calculated, in a supercell of 48 atoms whose images lie 10.2 Å apart. There, at one mean-value k-point, away from Γ, VASP relaxed 19 defect structures with PBEsol, and then, with r²SCAN, the best at each charge that the defect held. A relaxation stops, often at its first step in the second functional, once it is predicted to gain under 4 meV more in the first or 8 meV in the second, and that gain is counted. One that runs out of steps may have up to 50 meV left. The size correction (after Kumagai and Oba) uses a static permittivity of 6.3 to 9.1 by axis. Of two sites it is on the one that is lowest at a charge of −1, by 0.61 eV in PBEsol. Its other charges were started only there, and on another site its levels may differ.", "The band edges are HSE06's, by our DFT code, 4.4 eV apart. Aligned by the mean electrostatic potential, HSE06's valence-band top lies 0.46 eV below r²SCAN's, and its conduction-band bottom 0.22 eV above r²SCAN's, whose gap is 3.76 eV with the supercell's settings. These values leave out spin–orbit coupling, which hardly changes the ground state's gap. Unless it is said below, a deep level stays put while those edges move, so its depth changes by that edge's shift.", "The defect's levels aren't settled, since at a charge of +3 and +1 the whole cell rearranged. Started from the same rearrangement, the perfect supercell gains nothing that matters in PBEsol, so the rearrangement is the defect's own, and reaches too far for this cell.", "The study goes on without counting those runs of the defect, so none of the numbers below is settled. As the Fermi level rises through the gap, the defect's charge goes from +2 to 0, then −1. (+2/0) lies 0.21 eV above the valence-band top and 4.23 eV below the conduction-band bottom. It takes more than one electron at once, but there the charge +1 lies 0.10 eV higher, so near that a negative U isn't shown. (0/−1) lies 2.04 eV above the valence-band top and 2.41 eV below the conduction-band bottom. A missing state could only deepen the acceptor level.", "At a charge of −1, it has 1 Al at 1.80 Å, 1 Sb at 1.93 Å and 1 Ba at 2.67 Å, where O had 1 Al at 1.77 Å, 1 Sb at 1.96 Å and 1 Ba at 2.79 Å. At a charge of 0, with one unpaired electron and 81% of the atoms' spin on one N, it has 1 Al at 1.85 Å and 1 Sb at 2.01 Å, where O had 1 Al at 1.77 Å and 1 Sb at 1.96 Å. At a charge of +2, with one unpaired electron and 66% of the atoms' spin on one N, it has 1 O at 1.42 Å and 1 Al at 1.88 Å, where O had 1 Al at 1.77 Å and 1 Sb at 1.96 Å (of which 1 Sb is now 2.23 Å away), and lies 1.2 Å off the site.", "Formation energy, not settled: 3.35 eV with the Fermi level in mid-gap (3.10 eV at the valence-band top and 1.12 eV at the conduction-band bottom), under the conditions of growth that favour the defect most, with chemical potentials, counted from the elements at 0 K, of −1.03 eV for N and −2.43 eV for O, in equilibrium with N₂ gas at 1000 K and 1 bar, elemental Sb, solid BaAl₂O₄ from the Materials Project, solid Ba₂Sb₂O₅ from the Materials Project and solid BaAl₄Sb₂O₁₂ from the Materials Project. These energies put the crystal 2 meV per atom above its competing phases of other formulas, which is within the functional's error, so it is taken as level with them, which narrows the chemical potentials' range or fixes them.", "At a charge of 0 the defect can capture an electron from the conduction-band bottom, which frees 2.41 eV. Its luminescence isn't settled, since its levels aren't, so these numbers are only for information. The atoms then move, by 6.5 amu^½ Å in mass-weighted distance, and give 0.99 eV to phonons, so the emission peaks at 1.42 eV. Of that relaxation, 0.42 eV is the correction for the cell's size, mostly for the ions' polarisation beyond it. The motion and its forces are only those within the cell. By the forces that set off that motion, the phonons' mean energy is 54 meV, and so the Huang–Rhys factor is 18. That makes the band 0.54 eV wide at half its height in the cold, and 0.62 eV at 300 K. The two states' parabolas cross 0.51 eV up, which is the classical barrier to capture without light. Any error in HSE06's gap passes into these energies.", "At a charge of +3 and +1 at least one starting structure didn't settle, or rearranged the whole cell, and is left out. That near the valence-band top, and at so high a charge, (+2/0) may not lie in the gap at all, given the error of the correction for the cell's size. (+2/0) lies inside r²SCAN's own valence band, and is in the gap only if it really stays put while that edge moves to HSE06's.", "These further numbers aren't settled. States at a charge of +3 and +1 aren't counted, since the whole cell rearranged. If they are counted, then by r²SCAN's own states, at +3, +2, +1, 0 and −1, (+3/+1) lies 0.39 eV above the valence-band top, and (+1/0) lies 0.55 eV above the valence-band top."]}, "run_times": {"this_property": ["Our DFT code, r²SCAN single point (12 atoms, 49 k-points): 8 s on 4 vCPUs (AMD EPYC).", "Our DFT code, HSE06 single point with band energies (12 atoms, 36 k-points, bands at 2 k-points): 34 s on 16 vCPUs (AMD EPYC).", "Our DFT code, r²SCAN single point with band energies (12 atoms, 108 k-points, bands at 4 k-points): 12 s on 4 vCPUs (AMD EPYC).", "Our DFT code, r²SCAN DFPT Γ-point phonons, permittivity and Born charges with their ground state (12 atoms, 49 k-points, further k-points of its own for the field's response): 14 s on 16 vCPUs (AMD EPYC).", "pydefect, finite-size charge corrections, 26 runs: 2 to 3 s each on 4 vCPUs, summing to 72 s.", "Its runs, timed or not, include those on the perfect crystal, and any on an element, but not those behind its hull of competing phases."]}}